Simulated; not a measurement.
{"material": "amorphous In₅₅Zn₃₁Al₁₄ oxide", "family": "amorphous oxide semiconductors", "design": {"base": "In", "second": "Al", "second_percent": 14, "third": "Zn", "third_percent": 31, "fourth": null, "fourth_percent": 0}, "nominal_atomic_percent": {"Al": 5.97, "In": 23.45, "O": 57.36, "Zn": 13.22}, "method": "One cell of this glass, which learned potentials quenched from the melt and DFT then relaxed. One cell's values scatter about the glass's. Springs kept the hot anions from pairing. So fast a quench leaves more disorder than a real glass has, and the composition may really crystallise or unmix. VASP then calculated the cells in r²SCAN+rVV10 at one k-point, without spin. A cell counts as relaxed if no force is over 0.15 eV/Å. A learned potential proposes how the ions follow a strain or a field, and directions in which it slides are pinned. That can leave one cell's modulus a fifth too high. The moduli are Voigt's averages, an upper bound. Neighbours are counted within 1.32 times the cation's usual distance to its three nearest anions, and their means are over the cations. The mean bond length averages each kind of bond's median. The formation energy is from the elements' crystals and molecules, whose runs had their own cutoff and k-meshes, with no correction. The electrons' responses are plain r²SCAN's. The spectrum is of independent electrons on a finer mesh, with the empty bands raised by HSE06's shift. Tauc's line is fitted where α is 30,000 to 200,000 per cm, and no gap is given where it ends well below the cells' lowest transitions. The index is at 633 nm, from ε∞ in a finite field, with that spectrum's dispersion.", "check_against_measurements": {"summary": "Against measurements on dense films and bulk glasses of oxides and oxynitrides, this method's mean error, and its root-mean-square error in a change, were: density 1% low and 5% (45 cases); Young's modulus 18% low and 21% (29 cases); index 1% high and 3% (34 cases); dielectric constant κ 3% low and 37% (76 cases); Tauc gap 13% low and 23% (31 cases, and 1 with no value). Over amorphous materials of all sorts, they were 1% high and 2% for 50 bond lengths, and 1% high and 13% for 53 coordination numbers. No formation energy or thermal conductivity was compared.", "properties": {"density": {"bar": "met", "least_change_taken_as_resolved": "12%"}, "Young's modulus": {"bar": "missed, with an error in a change of 21% (23% among films), against a bar of 11% and 64% for predicting no change", "least_change_taken_as_resolved": "26%"}, "refractive index": {"bar": "missed, with an error in a change of 4.1% among films, against a bar of 3.5% and 19% for predicting no change", "least_change_taken_as_resolved": "7%"}, "dielectric constant κ": {"bar": "missed, with an error in a change of 37% (45% among films), against a bar of 15% and 90% for predicting no change", "least_change_taken_as_resolved": "57%"}, "mean bond length": {"bar": "missed, with an error in a change of 2.7% among films, against a bar of 2% and 22% for predicting no change", "least_change_taken_as_resolved": "4%"}, "mean coordination number": {"bar": "missed, with an error in a change of 13% (15% among films), against a bar of 10% and 69% for predicting no change", "least_change_taken_as_resolved": "17%"}}}, "atoms_in_the_cell": {"Al": 6, "In": 22, "O": 55, "Zn": 13}, "density_g_per_cm3": 6.201, "youngs_modulus_gpa": 112.842, "mean_coordination": 5.122, "mean_bond_length_angstrom": 2.073, "formation_energy_ev_per_atom": -1.929, "bulk_modulus_gpa": 117.622, "shear_modulus_gpa": 42.102, "failures": [], "structure_from_the_learned_potential": {"cubic_cell_side_angstrom": 10.598, "positions_angstrom": {"Al": [[1.095, 6.897, 3.401], [4.35, 1.264, 5.596], [1.934, 10.435, 6.561], [3.641, 5.187, 2.662], [4.303, 9.091, 7.298], [4.053, 0.575, 2.333]], "In": [[3.888, 4.737, 5.655], [1.596, 6.906, 7.365], [1.085, 9.978, 2.789], [9.341, 5.043, 1.799], [10.047, 9.296, 8.594], [1.827, 3.006, 7.835], [1.525, 2.966, 2.97], [9.584, 5.313, 9.002], [10.003, 1.024, 5.612], [6.63, 5.779, 3.769], [9.038, 2.07, 2.61], [4.604, 6.454, 9.052], [4.039, 8.363, 4.624], [2.338, 0.164, 9.87], [3.358, 8.256, 1.377], [7.092, 5.362, 7.056], [6.042, 2.815, 3.155], [6.498, 5.367, 0.523], [10.549, 4.788, 5.376], [7.096, 8.374, 9.508], [4.99, 3.005, 8.283], [1.731, 5.131, 0.132]], "O": [[5.602, 8.977, 6.001], [4.909, 5.222, 7.353], [10.398, 7.981, 2.731], [3.089, 10.202, 8.037], [7.541, 1.487, 3.97], [8.301, 4.382, 10.439], [2.302, 1.059, 2.412], [9.148, 8.73, 10.377], [0.881, 9.106, 7.152], [8.546, 1.663, 0.357], [1.543, 9.094, 0.731], [0.56, 3.795, 9.363], [8.01, 9.319, 7.874], [7.014, 8.84, 3.575], [0.316, 0.482, 9.609], [10.338, 7.103, 8.309], [5.124, 8.474, 8.735], [2.789, 3.939, 1.431], [0.236, 5.27, 3.315], [7.924, 3.897, 2.798], [2.919, 4.172, 3.952], [4.483, 6.314, 4.036], [9.218, 4.746, 6.961], [5.074, 7.175, 0.689], [1.119, 1.37, 6.893], [7.509, 6.6, 5.478], [0.723, 6.868, 5.247], [2.251, 8.319, 3.514], [9.685, 0.037, 2.398], [4.524, 9.452, 2.804], [3.158, 2.295, 9.373], [6.12, 4.017, 5.03], [10.577, 3.095, 1.536], [10.477, 6.035, 0.361], [4.591, 1.44, 3.877], [1.782, 4.766, 6.642], [6.979, 3.461, 7.863], [7.586, 6.486, 1.973], [3.861, 10.349, 0.576], [8.629, 1.604, 6.95], [10.474, 2.725, 4.389], [3.46, 10.351, 5.654], [3.767, 2.668, 6.55], [5.188, 1.762, 1.444], [5.991, 1.032, 6.168], [6.836, 9.642, 0.556], [5.318, 4.634, 2.241], [0.888, 10.332, 4.883], [2.553, 6.343, 9.269], [6.168, 1.345, 9.084], [5.006, 4.4, 9.982], [8.928, 9.59, 5.291], [3.366, 7.699, 6.62], [2.405, 6.365, 1.995], [6.985, 6.353, 9.057]], "Zn": [[10.598, 7.915, 0.737], [6.245, 8.363, 1.915], [8.694, 10.385, 0.675], [7.672, 2.666, 9.548], [7.195, 0.472, 7.631], [8.86, 9.014, 3.334], [10.552, 8.598, 5.459], [10.389, 2.205, 10.368], [6.575, 10.466, 4.547], [7.484, 8.447, 6.017], [7.281, 2.611, 5.95], [4.091, 2.987, 0.427], [5.594, 0.387, 10.589]]}}, "structure_relaxed_by_dft": {"cubic_cell_side_angstrom": 10.576, "positions_angstrom": {"Al": [[1.113, 6.88, 3.383], [4.322, 1.282, 5.572], [1.938, 10.412, 6.537], [3.638, 5.195, 2.649], [4.311, 9.084, 7.29], [4.03, 0.605, 2.335]], "In": [[3.88, 4.737, 5.649], [1.591, 6.894, 7.346], [1.075, 9.955, 2.769], [9.318, 5.035, 1.799], [10.034, 9.28, 8.579], [1.807, 2.998, 7.814], [1.526, 2.966, 2.969], [9.545, 5.307, 8.992], [9.983, 1.011, 5.587], [6.636, 5.798, 3.759], [9.008, 2.065, 2.606], [4.588, 6.449, 9.02], [4.053, 8.36, 4.613], [2.33, 0.172, 9.852], [3.361, 8.257, 1.368], [7.08, 5.323, 7.034], [6.017, 2.82, 3.16], [6.475, 5.345, 0.512], [10.523, 4.782, 5.362], [7.092, 8.349, 9.505], [4.973, 2.982, 8.277], [1.732, 5.11, 0.123]], "O": [[5.619, 8.951, 6.007], [4.909, 5.223, 7.336], [10.392, 7.969, 2.718], [3.089, 10.192, 8.019], [7.484, 1.45, 3.926], [8.275, 4.359, 10.435], [2.268, 1.064, 2.364], [9.128, 8.706, 10.354], [0.881, 9.094, 7.134], [8.519, 1.653, 0.372], [1.542, 9.079, 0.702], [0.555, 3.793, 9.341], [8.0, 9.294, 7.866], [6.997, 8.721, 3.601], [0.307, 0.489, 9.571], [10.307, 7.092, 8.287], [5.125, 8.467, 8.733], [2.787, 3.932, 1.441], [0.233, 5.265, 3.306], [7.914, 3.901, 2.846], [2.874, 4.23, 3.956], [4.493, 6.324, 4.008], [9.206, 4.718, 6.954], [5.061, 7.151, 0.685], [1.12, 1.372, 6.848], [7.552, 6.559, 5.471], [0.746, 6.857, 5.226], [2.275, 8.308, 3.482], [9.649, 0.032, 2.414], [4.545, 9.486, 2.822], [3.134, 2.283, 9.362], [6.1, 4.034, 5.034], [10.554, 3.096, 1.538], [10.454, 6.009, 0.351], [4.463, 1.553, 3.86], [1.777, 4.765, 6.637], [6.959, 3.437, 7.857], [7.582, 6.472, 1.945], [3.85, 10.333, 0.588], [8.602, 1.586, 6.917], [10.439, 2.713, 4.374], [3.469, 10.323, 5.637], [3.749, 2.674, 6.55], [5.194, 1.758, 1.449], [5.963, 1.032, 6.123], [6.823, 9.607, 0.579], [5.308, 4.631, 2.235], [0.902, 10.304, 4.859], [2.539, 6.354, 9.255], [6.136, 1.314, 9.057], [4.969, 4.393, 9.953], [8.902, 9.572, 5.268], [3.374, 7.685, 6.617], [2.399, 6.36, 1.97], [6.994, 6.331, 9.031]], "Zn": [[0.01, 7.884, 0.716], [6.228, 8.33, 1.921], [8.675, 10.352, 0.687], [7.641, 2.646, 9.54], [7.162, 0.456, 7.601], [8.834, 8.951, 3.317], [10.537, 8.578, 5.437], [10.368, 2.201, 10.352], [6.611, 10.383, 4.567], [7.498, 8.391, 6.051], [7.26, 2.599, 5.926], [4.077, 2.967, 0.433], [5.592, 0.373, 0.009]]}}, "run_times": ["melt and quench on the learned potential PET-MAD-S 1.6 (with VASP's single points, to correct its pressure), 6 runs (96 to 103 atoms): 2,283 to 4,451 s each on 16 vCPUs (AMD EPYC, Intel Xeon).", "r²SCAN+rVV10 relaxation in VASP, 6 runs (96 to 103 atoms): 1,207 to 11,661 s each on 16 vCPUs (AMD EPYC).", "r²SCAN response to a field in VASP, 4 runs (101 to 103 atoms): 3,016 to 3,931 s each on 16 vCPUs (AMD EPYC, Intel Xeon).", "r²SCAN+rVV10 force constants in VASP, 4 runs (101 to 103 atoms): 1,576 to 2,938 s each on 16 vCPUs (AMD EPYC, Intel Xeon).", "r²SCAN+rVV10 elastic constants in VASP, 6 runs (96 to 103 atoms): 2,703 to 5,059 s each on 16 vCPUs (AMD EPYC).", "HSE06 levels in VASP, 4 runs (101 to 103 atoms): 191 to 343 s each on 16 vCPUs (AMD EPYC, Intel Xeon).", "r²SCAN optical spectrum in VASP, 4 runs (101 to 103 atoms): 1,303 to 2,266 s each on 16 vCPUs (AMD EPYC, Intel Xeon)."]}